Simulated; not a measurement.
{"material": "amorphous In₇₈Ga₂₂ oxide", "nominal_atomic_percent": {"Ga": 8.8, "In": 31.2, "O": 60.0}, "how_its_cells_were_made": "The learned potential PET-MAD-S 1.6 cooled 6 melts of about 100 atoms (starting temperature 3300 to 4200 K) at 72 to 680 K/ps, with its pressure corrected to DFT's, to 45% of their starting temperature, and then to 300 K in a few ps. VASP, in r²SCAN+rVV10 without spin, then relaxed each glass's atoms and volume at 0 K. Springs kept the hot anions from pairing. So fast a quench leaves more disorder than a real glass has, and the composition may really crystallise or unmix.", "cell": "Number 4 of 6. One cell's values scatter about the glass's.", "atoms_in_the_cell": {"Ga": 8, "In": 32, "O": 60}, "structure": {"method": "A learned potential's quench, last relaxed in r²SCAN+rVV10 by our DFT code.", "cubic_cell_side_angstrom": 11.024, "positions_angstrom": {"Ga": [[1.57, 6.96, 6.53], [9.84, 2.9, 9.45], [1.6, 9.48, 3.04], [5.86, 1.23, 0.68], [6.24, 5.59, 4.72], [9.93, 3.14, 5.23], [9.73, 6.06, 10.78], [5.68, 2.92, 3.22]], "In": [[7.07, 3.09, 6.71], [10.39, 8.8, 5.35], [1.6, 2.57, 7.18], [0.43, 0.93, 4.5], [6.9, 5.45, 9.39], [4.7, 9.65, 2.47], [1.46, 6.64, 1.1], [7.09, 8.61, 4.13], [7.83, 0.72, 3.76], [10.13, 5.94, 3.91], [0.67, 8.34, 9.52], [4.38, 4.44, 0.17], [9.63, 5.7, 7.49], [2.09, 10.27, 7.17], [9.86, 10.84, 8.0], [0.06, 3.79, 1.94], [8.09, 3.33, 0.77], [3.02, 0.22, 10.05], [4.02, 7.7, 9.29], [4.43, 2.5, 8.52], [2.86, 1.65, 2.23], [7.0, 0.99, 8.95], [7.27, 6.16, 1.81], [4.23, 8.28, 5.53], [9.58, 8.95, 2.01], [4.12, 5.26, 7.02], [10.8, 0.38, 0.46], [7.31, 9.14, 10.94], [7.3, 8.55, 7.77], [3.1, 6.34, 3.42], [4.93, 0.85, 5.35], [1.51, 4.98, 9.38]], "O": [[8.99, 3.97, 6.53], [8.78, 9.84, 3.93], [7.38, 1.69, 10.8], [0.46, 0.56, 6.82], [3.74, 10.28, 5.95], [5.92, 1.24, 7.19], [4.63, 2.54, 1.34], [0.9, 2.07, 2.74], [6.45, 4.73, 0.4], [7.05, 1.99, 2.24], [10.71, 7.68, 0.45], [5.91, 8.46, 9.47], [4.12, 2.15, 3.89], [4.95, 1.02, 9.96], [1.9, 5.33, 7.31], [0.72, 2.89, 5.37], [5.69, 10.41, 0.87], [0.31, 3.42, 8.57], [2.73, 9.42, 9.19], [1.0, 10.0, 4.74], [8.97, 1.68, 8.37], [3.08, 3.58, 9.84], [9.7, 3.97, 3.62], [6.18, 4.92, 6.41], [10.55, 7.86, 3.46], [6.1, 4.7, 3.1], [4.79, 5.68, 9.23], [10.67, 6.58, 5.89], [1.02, 5.49, 2.93], [3.38, 5.6, 1.49], [3.03, 10.71, 2.93], [2.21, 6.92, 10.11], [9.1, 9.32, 6.82], [7.77, 6.52, 4.09], [1.88, 0.98, 0.45], [5.01, 7.96, 3.52], [7.4, 8.25, 1.96], [9.45, 1.39, 4.84], [6.26, 8.4, 6.02], [10.09, 2.4, 0.29], [4.39, 5.94, 4.98], [8.88, 4.45, 9.78], [0.44, 4.95, 0.2], [3.62, 3.23, 6.77], [2.5, 8.14, 2.17], [8.89, 10.36, 0.7], [8.01, 6.94, 10.74], [6.4, 3.37, 8.71], [0.08, 10.36, 9.63], [3.56, 7.36, 7.29], [9.11, 5.12, 1.44], [7.92, 10.14, 9.03], [7.85, 6.57, 7.91], [0.86, 8.53, 7.32], [0.2, 10.32, 2.18], [6.02, 10.61, 3.95], [2.76, 1.08, 8.17], [10.7, 6.44, 9.09], [2.24, 7.58, 4.92], [6.64, 2.26, 4.81]]}}, "density": {"method": "The volume that VASP's r²SCAN+rVV10 gave after the learned potential's quench.", "known_error": "It was 4% from the measured density (root mean square) in 45 oxide glasses and dense films.", "g_per_cm3": 6.43}, "thermal_conductivity": {"method": "Calculated by the harmonic theory of Allen and Feldman, in r²SCAN+rVV10 without spin, by our plane-wave PAW DFT code. That relaxed the cell's atoms again at its volume, to 0.003 eV/Å, and found its force constants by perturbation theory, at 500 eV and Γ. They were interpolated to 4×4×4 wavevectors, with the long-ranged forces of the Born charges. A mode's diffusivity sums its couplings to the others by the heat flux, and we gave that sum's delta function a Gaussian's standard deviation of 0.99 meV, which is four spacings of the lower half of the modes. The modes have Bose–Einstein statistics, and the structure is frozen at every temperature. Anharmonicity, the long free paths of sound waves, any electrons' heat and a film's interfaces are left out.", "known_error": "It usually reads low, and it failed its check on films. For about 55 bulk oxide glasses at room temperature, it gave a median 0.8 of the measured value, and 0.65 to 1.1 for eight in ten. About a quarter of those were measured as diffusivities, which we multiplied by our own heat capacities. For 19 oxide and nitride films the median was 0.8 too, but that range was 0.5 to 1.6, and it predicted the changes between one laboratory's films no better than assuming none. In–Zn and In–Ga–Zn oxides read 0.45 to 0.75, and no oxide of Hf or Zr could be checked. Other temperatures are nearly unchecked, and the cold values can be much lower still, as Si₃N₄'s was at 100 K.", "at_300_k_w_per_m_k": 0.729, "along_x_y_and_z_at_300_k_w_per_m_k": [0.745, 0.689, 0.754], "by_temperature_w_per_m_k": {"100 K": 0.424, "150 K": 0.548, "200 K": 0.633, "250 K": 0.69, "300 K": 0.729, "400 K": 0.777, "500 K": 0.802, "600 K": 0.817}}, "dielectric_response": {"method": "Perturbation theory in r²SCAN+rVV10 by our DFT code, on a shifted 2×2×2 mesh, with the ions' part from the harmonic modes at Γ. One soft mode can dominate that part in a cell.", "known_error": "These weren't themselves checked against measurements. In 356 oxide cells both constants were a median 2% above those of a method in VASP, whose static constant erred by about 25% against measured oxides. That one was 1.6 to 1.8 times too high for five of nine films with much La or Zr, and only 0.4 to 0.6 of the four highest measured constants, those of Nb₂O₅, SrTa₂O₆, LaLuO₃ and a bismuth borate.", "electronic_dielectric_constant": 4.33, "static_dielectric_constant": 17.2, "mean_born_charges_e": {"Ga": 2.93, "In": 3.23, "O": -2.11}}, "notes_on_the_results": {"remarks": ["2 of the 6 melts showed Bragg peaks at first, and ended amorphous only when cooled again, faster."]}, "run_times": ["r²SCAN+rVV10 relaxation, perturbation theory with a field and Allen–Feldman sums in our DFT code (100 atoms): 703 s on 16 vCPUs (AMD EPYC)."]}